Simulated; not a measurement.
{"formula": "CdZnTe2", "space_group": "Cm", "property": "Pockels effect", "method": {"name": "r²SCAN perturbation theory for χ⁽²⁾, the Raman tensors and the Born charges, and r²SCAN+rVV10 finite displacements for the vibrations at Γ, in a clamped cell at 0 K and at low optical frequency", "program": "The DFT code, with our own scripts for combining those by Veithen, Gonze and Ghosez's formula", "known_error": "In our tests on three crystals whose gaps in r²SCAN are under 1.5 eV, CdSe's r was 0.9 times the measured one, GaAs's 1.4 times, and CuCl's had the wrong sign."}, "notes": ["r is in Voigt's notation, with x along a, y along b and z normal to both. Symmetry gives the entries that aren't listed, and all change sign in the inverted crystal.", "Each largest value is over all polarisations of the light and directions of the field. The field's sense, which isn't given, is the one that makes r positive, and its parts' signs follow that.", "A field E changes the refractive index n by −n³rE/2.", "A direction in square brackets is a lattice vector's.", "The electrons' and the ions' parts are given for the six largest entries only.", "The values leave out spin–orbit coupling.", "The remaining notes are on the crystal's structure and ground state.", "The gap in r²SCAN+rVV10 is typically 20 to 30% too narrow, by our tests.", "With spin–orbit coupling a gap in r²SCAN+rVV10 is usually too narrow, so it needn't be nearer the real one than the gap without."], "values": {"largest_r_pm_per_V": 4.95, "largest_n3r_pm_per_V": 104, "largest_n3r_over_the_permittivity_along_the_field_pm_per_V": 9.86, "of_the_largest_r": {"light_polarised": "along [101]", "field": "along [101]", "electrons_part_pm_per_V": 4.36, "ions_part_pm_per_V": 0.59, "clamped_permittivity_along_the_field": 10.6, "vibrations_that_give_most": [{"frequency_cm-1": 170, "part_pm_per_V": 0.12, "kinetic_energy": "70% on Zn and 28% on Te"}, {"frequency_cm-1": 153, "part_pm_per_V": 0.11, "kinetic_energy": "52% on Te and 46% on Cd"}, {"frequency_cm-1": 150, "part_pm_per_V": 0.1, "kinetic_energy": "57% on Te and 41% on Cd"}]}, "r_pm_per_V": {"r51": 3.28, "r13": 3.08, "r11": 2.09, "r21": -2.06, "r33": -2.05, "r62": -1.91, "r42": -1.1, "r23": -1.09, "r53": 0.4, "r31": 0.22}, "electrons_parts_pm_per_V": {"r51": 2.74, "r13": 2.74, "r11": 1.92, "r21": -1.64, "r33": -1.68, "r62": -1.61}, "ions_parts_pm_per_V": {"r51": 0.54, "r13": 0.34, "r11": 0.17, "r21": -0.42, "r33": -0.37, "r62": -0.3}, "refractive_indices_for_light_polarised": {"along b": 2.729, "at θ = 35° from z and φ = 180° from x": 2.737, "at θ = 55° from z and φ = 0° from x": 2.759}}, "structure": {"cell": {"a": 16.469, "b": 4.433, "c": 7.714, "beta": 117.39}, "sites": [["Cd", "2a", 0, 0, 0], ["Cd", "2a", 0.2414, 0, 0.9093], ["Zn", "2a", 0.4921, 0, 0.4873], ["Zn", "2a", 0.7496, 0, 0.4172], ["Te", "2a", 0.0501, 0, 0.6985], ["Te", "2a", 0.3097, 0, 0.3185], ["Te", "2a", 0.5676, 0, 0.248], ["Te", "2a", 0.8088, 0, 0.7966]], "relaxed_in": "r²SCAN+rVV10", "starting_structure": "a calculated one from the Alexandria database"}, "ground_state": {"method": "r²SCAN+rVV10", "program": "dft", "energy_above_hull_meV_per_atom": 19, "magnetic_order": "none"}, "notes_on_the_results": {"notes": ["The electrons' response keeps r²SCAN's own gap, which is about 1.4 eV on its k-mesh, though a mesh can miss the band edges. The cell is clamped, as above its acoustic resonances, so the part that a piezoelectric strain adds is left out.", "The product n³r is largest for about the same light and field as r.", "The ratio of n³r to the clamped permittivity along the field is largest for about the same light and field as r.", "The remaining notes are on the crystal's structure and ground state.", "Another structure of this formula, one from the Materials Project in space group I-42d, lies 15 meV per atom below the crystal."]}, "run_times": {"this_property": ["r²SCAN DFPT Raman tensors and χ⁽²⁾ with their ground state (8 atoms, 75 k-points, 1,008-point k-mesh for the density and further k-points of its own for the field's response): 15 min on 16 vCPUs (AMD EPYC).", "r²SCAN+rVV10 finite-difference Γ-point phonons with their ground state (8 atoms, 96 k-points): 2.4 min on 16 vCPUs (AMD EPYC).", "r²SCAN DFPT permittivity and Born charges with their ground state (8 atoms, 96 k-points, 450-point k-mesh for the density and further k-points of its own for the field's response): 2.1 min on 16 vCPUs (AMD EPYC).", "Together these used 5.3 vCPU-hours."]}}